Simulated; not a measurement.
{"formula": "AuSbO4", "space_group": "Cmmm", "property": "effective masses", "method": {"name": "r²SCAN+rVV10 without spin–orbit coupling or phonons, as the bare bands' conductivity masses, averaged over each edge's carriers at 300 K", "program": "The DFT code and BoltzTraP2 26.3.1", "known_error": "We have no test on the edges of a gap that may lie between d levels, whose masses depend strongly on the functional."}, "notes": ["The layers lie in the ac plane.", "A carrier's mass is the harmonic mean over directions.", "The distance to the next band is the least at one k-point, among the states within 0.1 eV of the edge.", "Spin–orbit coupling on its heavy atoms can change the masses markedly.", "Values are capped at 50 mₑ. A heavier mass is only rough, and the interpolation's noise can make it far too light.", "Coordinates of k are in the reciprocal axes of the conventional cell.", "The remaining notes are on the crystal's structure and ground state.", "In our tests on compounds of Rh, Ir, Pd, Pt or Au with oxygen or a halogen, the gap in r²SCAN+rVV10 was typically 30 to 50% narrower than HSE06's, which may itself be too wide."], "caution": "Some of these results are doubtful; see the notes after them.", "structure": {"cell": {"a": 6.634, "b": 8.205, "c": 3.031}, "sites": [["Au", "2a", 0, 0, 0], ["Sb", "2c", 0.5, 0, 0.5], ["O", "4h", 0.1934, 0, 0.5], ["O", "4i", 0, 0.3442, 0]], "relaxed_in": "r²SCAN+rVV10", "starting_structure": "a calculated one from the Alexandria database"}, "values": {"electron_mass_mₑ": 1.3, "electron_masses_by_direction_mₑ": {"along c": 0.8, "along a": 1.0, "along b": "over 50"}, "electron_mass_within_layers_mₑ": 0.89, "electron_density_of_states_mass_mₑ": 3.8, "effective_density_of_conduction_states_at_300_K_per_cm3": 1.9e+20, "conduction_bottom_at": "zone-boundary point k = (0, 1, 0.5)", "distance_to_the_next_conduction_band_eV": 3.67, "hole_mass_mₑ": 1.6, "hole_masses_by_direction_mₑ": {"along a": 1.4, "along c": 1.5, "along b": 1.9}, "hole_mass_within_layers_mₑ": 1.5, "hole_density_of_states_mass_mₑ": 3.2, "effective_density_of_valence_states_at_300_K_per_cm3": 1.4e+20, "valence_top_at": "zone-boundary point k = (0, 1, 0)", "distance_to_the_next_valence_band_eV": 0.08}, "ground_state": {"method": "r²SCAN+rVV10", "program": "dft", "energy_above_hull_meV_per_atom": 65, "magnetic_order": "none"}, "notes_on_the_results": {"notes": ["Electrons, whose edge lies at the zone-boundary point k = (0, 1, 0.5): 0.80 mₑ along c, 1.00 along a and 2400 along b, with a harmonic mean of 1.34. Within the layers the mass runs from 0.80 mₑ along c to 1.00 along a, with a harmonic mean of 0.89. Their density-of-states mass, with all bands and valleys, is 3.83 mₑ. At the edge's own wavevector, the next band lies 3.75 eV higher. Among the states within 0.1 eV of the edge, that vertical distance falls to about 3.67 eV.", "HSE06 puts the valence top at zone-boundary point k = (0.5, 0.5, 0.5), so the holes' masses may differ from these.", "The gap of these bands, 1.31 eV, is well under HSE06's with spin–orbit coupling, 2.67, so their edges may be other states than the real ones, or have other shapes."]}, "run_times": {"this_property": ["r²SCAN+rVV10 single point with band energies, 3 runs (6 atoms, 120 k-points): from 8 s (bands at 118 k-points) to 11 s (bands at 263 k-points) on 4 vCPUs (AMD EPYC), summing to 29 s.", "r²SCAN+rVV10 single point with band energies, 2 runs (6 atoms, 120 k-points, bands at 320 k-points): 6 to 7 s each on 16 vCPUs (AMD EPYC).", "BoltzTraP2, band interpolation and Boltzmann transport (6 atoms, 3 bands, 638 irreducible k-points): 9 s on 4 vCPUs (AMD EPYC).", "Together these used 6.0 vCPU-minutes."]}}